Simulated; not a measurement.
{"film": "Ir", "face": "Ir(111)", "precursor": "Ir(acac)(CO)2", "co_reactants": ["O3"], "abbreviations": {"Hacac": "acetylacetone (enol), C5H8O2", "acac": "acetylacetonate, C5H7O2"}, "about": "A calculated cycle of thermal atomic layer deposition (ALD), in growth on one face of the film itself, so it says nothing of nucleation on another material. Its values are calculated, and use a measurement only where they say so. The precursor and the process may never have been tried, and volatility wasn't calculated. * marks an adsorbed species, (g) a gas and (s) a solid. Formulas show which atoms are joined, and no multiple bonds.", "caveat": "In rev-vdW-DF2's tests of this slab with Cl, CO and an adatom, a finer k-mesh than the energies' moved an energy of adsorption by up to 0.02 eV (1.0%), a wider cell (where the site was the same) by 0.05 eV (2.3%), and more held layers by 0.06 eV (2.9%), where the percentages are of those energies' mean size.", "series": ["Thermal ALD on Ir(111) with O3, in which the metal's precursor changes", "Thermal ALD on Ir(111) from Ir(acac)(CO)2, in which the co-reactant changes", "Thermal ALD from Ir(acac)(CO)2 and O3, in which the film or its face changes"], "conditions": "Ir(acac)(CO)2 at 10 Pa for 2 s, then O3 at 100 Pa for 10 s, each followed by 5 s in vacuum.", "method": {"slab": "The slab was cut from the crystal at rev-vdW-DF2's lattice (a = 3.859 Å), and is 11.1 Å thick, with its lowest 67% of atoms held.", "dft": "Plane-wave PAW DFT in our DFT code. Each adsorbed fragment and each step was calculated alone on a slab about 11 to 14 Å wide. Learned potentials proposed poses and paths, and rev-vdW-DF2 gave the structures and the adsorbates' harmonic vibrations. r²SCAN+rVV10, optB88-vdW and RPBE are single points on those. optB88-vdW is close kin to rev-vdW-DF2, so their agreement shows little. RPBE has no dispersion, and can leave a molecule unbound on those structures, which acts as a false barrier to its landing, so its kinetics means little for bulky precursors.", "network": "The steps were listed by rule: the loss of each ligand, the scissions of small fragments, chosen transfers of H and of ligands, and the ways to volatile products. A step outside that list may be faster. A metal complex or silane that any of our cycles doses is taken only in the pose in which it lands, even where a step makes it on the face. Some have a form that is lower by 0.2 to about 2 eV, so such a step can be far too slow. A larger ligand breaks down only by the one or two routes that a rough search with the learned potential PET-MAD found easiest, and takes H in one order. That choice matters: for one Ru precursor, adding other cycles' carbon fragments cut the growth 7 to 600 times, and the precursor's own deposition thousands of times.", "rates": "Harmonic transition-state theory, on the adsorbates' own modes less a saddle's lowest, with those under 50 cm⁻¹ raised to that, and ideal gases with their full entropy. There's no tunnelling, and equivalent paths count once. Diffusion and a molecule's landing in its adsorbed state are assumed to have no barrier. An atom joins or leaves a solid, with no barrier, as a bare adatom. On a flat face a lone one usually lies well above the solid, so the last ligand may leave more easily at a real step or island. A metal atom can also do so with one of the face's O, as at a kink, and in a further run with one halogen. Either can give etching, which may or may not be real. Where DFT's layers of a compound film's own elements, or of Al or Zn, gather into islands, atoms also pass straight between those and the solids, which can speed etching as well as growth, though a step's values are a lone adatom's. Other atoms first have to leave theirs.", "simulation": "Our own mean-field rate equations, with 15 sites a nm² and nothing fitted to measurements, ran from the clean face for up to 100 cycles. Residues can go on building up for thousands, so even a growth that isn't marked as still changing may later fall, or stop. By-products never return, one with a metal, Si or B but no C or H leaves no faster than its vapour pressure in that functional allows (where it isn't also a reactant, and the calculated solids and 100 Pa of O2 can make it up; RPBE's is often many powers of ten above the others', and can give false etching), and the face keeps its structure. In a cycle, residues stay on top and block the face, and a solid that their chemical potentials favour is only noted. The precursor was also run by itself, on the steps that all its cycles on this face share, and once more with its metal's carbides, nitrides, oxides and phosphides free to grow and one atomic layer of the film within reach. Any carbon of its own can also become graphite, with no barrier, in a third such run, and in no other. In those three its own O, and its N except on a nitride, are crowded as its other fragments are. No other solid has a surface of its own, so the model can miss the growth of an oxide that ends a real window. The cycles ended sooner only where they repeated exactly, or were very slow to integrate. Any others are marked as still changing if their deposit varied by over 5% plus 0.005 atoms a nm² in the last 30, unless they swing. A swing's mean can depend on the time steps. Bare foreign adatoms that are under 1e-20 a site name no solid, unless the face also holds islands of them, or bare carbon chains.", "crowding": "A fragment's binding weakens as in DFT's layers of it, or of one with the same two or more atoms other than H, and steeply beyond the densest, which a small cell can make too sharp for a large ligand. Any other, and NH3, is raised by the layer's spreading pressure times its van der Waals footprint, and if it's volatile by at most its binding. Any attraction in DFT's layers is left out, unless single atoms gather into islands. A gas with a calculated vapour pressure counts as volatile above 1e-4 Pa, a sharp switch that can itself start or stop the growth. Only this cycle's own layers lend their curves, so another cycle on this face may crowd the same fragment differently. A molecule that may lie on top of the layer takes almost no room, so one that evaporates slowly can pile up past a layer. A metal complex's saddle is raised as its reactants are, and any other by the mean of its two sides. There are no hydrogen bonds between unlike species, so NH3 and H2O are hindered too much. In 5678 of our rev-vdW-DF2 calculations of a fragment or a saddle in a layer of another, made after this rule was chosen, the mean rise was 0.52 eV, and 0.80 eV by this rule, whose mean error was 0.50 eV (77% of the rises' mean size). 40% of those layers were of O, CO, Cl or F, and 75% on pure metals. A full layer can jam, since a step's products need their whole size in it, which can give a false lack of growth. Growth can be very sensitive to those sizes: making one residue 7% smaller cut one cycle's a hundredfold, and giving fragments that differ only in H their own sizes, in place of one, moved some onsets by over 200 K, in several functionals alike. The model also assumes that H crowds only H, that bare metal atoms crowd only each other, that a co-reactant's own O, N, halogen, Si, B, Al or Zn species crowd only each other (but for O beside a halide or oxide precursor), and that all the rest crowd each other. In DFT's layers those groups do crowd each other. The assumption stands in for a real layer's defects and for reactions on top of it, so the groups' amounts can add up to more than a real face holds. One further run has a single group. Where a layer was calculated in two cells, and its lone fragment binds more strongly in the wider one than in the narrower, that gain is left out, as is any smaller repulsion."}, "checks_against_measurements": ["This model missed our pass mark against published processes (70% of each outcome right, and temperatures within 50 K, better than guessing their median and 75% in order). So did an earlier version, whose cases guided its changes. It ran at its own doses, on flat faces, and is fitted to no case, but wasn't built blind to any. Growth counted, self-limited or not, at any temperature that the paper tried, unless one foreign solid stayed favoured. The figures are rev-vdW-DF2's. Its new cases are too few for a pass. Of 6 processes that grew the metal, it grew it in 3, but all of those are just old cases with one more dose. In 6 that grew an oxide or a nitride, it grew no metal, but nothing else either. For 7 precursors, its temperatures of decomposition were a mean 219 K from the published ones (42% of the absolute temperature; +162 K with its sign), or 120 K (23%; +40 K) if their carbon can become graphite, against 85 K for guessing their median. Many of the published ones are only upper bounds, and one is disputed. On the old cases, which are no test of the changes, it grew the metal in 19 of the 24 that did (RPBE in 4, and rev-vdW-DF2 in 2 if every adsorbate crowds every other), and wrongly in 3 of the 11 that didn't. It was off by 78 K (16%; +58 K) in 18 lowest reported temperatures of growth, against 47 K for guessing, and by 267 K (50%; +255 K) in 8 of decomposition, or 126 K (24%; +37 K) with graphite, against 86 K. Temperatures outside 50 to 650 °C count as those ends, and without graphite 9 of the 15 precursors didn't decompose below 650 °C. Most of the processes that grew the metal burn the ligands of Ru, Rh or Ir, and none confirms the model's growth from a chloride, or of a silicide or an aluminide.", "Against the tabulated enthalpies of 26 whole reactions of 12 precursors (halides, carbonyls and RuO₄), for each molecule of precursor, the mean absolute error was 1.57 eV (47% of the mean size) in rev-vdW-DF2, 1.59 (47%) in r²SCAN+rVV10, 1.94 (57%) in optB88-vdW and 1.76 (52%) in RPBE. Every one was too far uphill in every method, so the methods' spread doesn't show this error. VASP repeated three of them in all but RPBE, and was a further 0.05 to 0.36 eV uphill (2% to 13% of the error). In rev-vdW-DF2, 93 differences between them of over 0.3 eV (5.1 on average) were 15% off, and 95% had the right sign. So rev-vdW-DF2 missed our pass mark (0.5 eV and 15%). For 3 that burn two precursors' ligands, the mean absolute error was 5.53 eV (8.9% of the mean size) in rev-vdW-DF2, 4.46 (7.1%) in r²SCAN+rVV10, 5.67 (9.1%) in optB88-vdW and 4.88 (7.8%) in RPBE. So rev-vdW-DF2 missed our pass mark (the same).", "Against 15 barriers of small molecules on Ru, Rh, Ir and NiAl, derived from measurements (three are those of functionals that match molecular beams, one of them RPBE), the mean absolute error was 0.41 eV (46% of the mean size) in rev-vdW-DF2, 0.50 (55%) in r²SCAN+rVV10, 0.35 (39%) in optB88-vdW and 0.16 (18%) in RPBE. On average rev-vdW-DF2 put the 7 from the gas 0.56 eV (77%) too low, the 5 splittings on the surface 0.29 eV (31%) too low and the 3 recombinations 0.28 eV (22%) too high. In rev-vdW-DF2, 29 differences between them of over 0.2 eV (0.87 on average) were 58% off, and 86% had the right sign. So rev-vdW-DF2 missed our pass mark (0.2 eV and 25%, with differences under 50% off and 85% right in sign). RPBE met it. Trends between faces are barely tested. No measured case had a halogen, a precursor or a large ligand, or was on Mo or a silicide.", "Against 9 binding energies of H, O and small molecules on Ru, Rh and Ir, derived from measurements, the mean absolute error was 0.33 eV (29% of the mean size) in rev-vdW-DF2, 0.49 (43%) in r²SCAN+rVV10, 0.33 (29%) in optB88-vdW and 0.29 (25%) in RPBE. In rev-vdW-DF2, all of them were too strong. RPBE's error is mostly that of NH₃ and two alkanes, which it binds too weakly or not at all. In rev-vdW-DF2, 7 differences between them of over 0.2 eV (0.61 on average) were 25% off, and 100% had the right sign. So rev-vdW-DF2 missed our pass mark (0.2 eV and 25%, with differences under 50% off and 85% right in sign). Trends between faces are barely tested. No measured case had a halogen, a precursor or a large ligand, or was on Mo or a compound."], "this_network": {"fragments": 62, "steps": {"with a saddle": 119, "with no saddle on their lowest proposed path": 1, "with an estimated top": 3, "left out for want of a value": 1}, "layers": 11, "left_out": ["CH3CH* + O* → CH3C* + OH*"]}, "how_steps_are_given": "Each functional's list is the reaction energy and the barrier (electronic, in eV), and log10 of the rate constant per second at 200, 300 and 400 °C. All are for the bare face, and count from reactants that lie apart, so crowding changes them. A rate is the constant times each reactant's coverage, and a landing's is for one site at its dose's pressure. The bonds and the prefactor are rev-vdW-DF2's, and the prefactor goes with the electronic barrier at 300 °C. The lists of fastest steps rank only scissions, chosen transfers and desorption, and not additions or most other reverse steps, which may be faster.", "cycle": {"simulation": "rev-vdW-DF2's at 250 °C", "outcome": "self-limited growth", "its last cycle's balance for each Ir atom, to two figures, without traces but with side reactions, which an endless supply of gas can make huge": "Ir(acac)(CO)2(g) + 280000 O3(g) → Ir(s) + 6.5 CO2(g) + 0.54 CO(g) + 1.5 H2(g) + 430000 O2(g) + 2 H2O(g)", "route": "One closed route along that cycle's net flows, for one unit of Ir. Others run beside it, so its net reaction needn't be the balance.", "net": {"reaction": "Ir(acac)(CO)2(g) + 12 O3(g) → Ir(s) + 7 CO2(g) + 3/2 H2(g) + 12 O2(g) + 2 H2O(g)", "electronic energy, and free energy at 200, 300 and 400 °C with each gas at 1 bar, in eV": {"rev-vdW-DF2": [-40.71, -46.99, -48.27, -49.53], "r²SCAN+rVV10": [-46.2, -52.48, -53.76, -55.02], "optB88-vdW": [-41.2, -47.47, -48.76, -50.02], "RPBE": [-42.33, -48.61, -49.9, -51.16]}, "agreement": "The functionals agree on the sign at 300 °C, where they differ by up to 5.49 eV, or 11% of its mean size.", "by_other_methods": {"about": "Enthalpy at 298 K, partly from measurement. The gases and the solid's free atoms are in each method, in Gaussians, with rev-vdW-DF2's vibrations. The atoms condense by their elements' measured enthalpies of sublimation (CRC Handbook, 2000), and a compound forms from its elements in rev-vdW-DF2. It has no spin–orbit coupling, whose lowering of a heavy atom would put deposition further downhill. No rate or simulation uses it. Against the tabulated enthalpies of 12 reductions of gaseous halides and oxides by H₂, the mean absolute error was 0.46 eV (20% of the mean size) in ωB97M-V, 0.55 (23%) in ωB97M(2) and 0.35 (15%) in CCSD(T). So ωB97M-V missed our pass mark (0.5 eV and 15%). On the 26 reactions by which the slabs' methods were checked, the mean absolute error was 0.72 eV (21% of the mean size) in ωB97M-V, 0.85 (25%) in ωB97M(2) and 0.32 (9.4%) in CCSD(T). On the 3 that burn ligands, the mean absolute error was 1.68 eV (2.7% of the mean size) in ωB97M-V, 1.68 (2.7%) in ωB97M(2) and 0.32 (2.1%) in CCSD(T) (on the 1 that gave a value). No scored case had Rh or Ir.", "enthalpy_at_25_°C_eV": {"CCSD(T)": -45.02, "ωB97M-V": -48.84, "ωB97M(2)": -47.82}}}, "doses": [{"dose": "Ir(acac)(CO)2", "sum": "Ir(acac)(CO)2(g) + 3 O* → Ir(s) + CH3C(C)O* + 3 CO2(g) + 3/2 H2(g) + CH*", "steps": [{"step": "Ir(acac)(CO)2(g) → Ir(acac)(CO)2*", "rev-vdW-DF2": [-2.99, 0.0, 3.6, 3.6, 3.6], "r²SCAN+rVV10": [-3.57, 0.0, 3.6, 3.6, 3.6], "optB88-vdW": [-3.0, 0.0, 3.6, 3.6, 3.6], "RPBE": [-0.96, 0.0, 3.6, 3.6, 3.6]}, {"step": "Ir(acac)(CO)2* → Ir(acac)(CO)* + CO*", "rev-vdW-DF2": [-0.07, 0.42, 7.6, 8.3, 8.8], "r²SCAN+rVV10": [-0.07, 0.35, 8.3, 8.9, 9.4], "optB88-vdW": [-0.08, 0.45, 7.3, 8.1, 8.6], "RPBE": [-0.33, 0.79, 3.7, 5.1, 6.1], "bonds_at_the_saddle": "Ir–C 2.91 Å", "log10_prefactor": 12.0}, {"step": "Ir(acac)(CO)* → Ir(acac)* + CO*", "rev-vdW-DF2": [-0.04, 0.33, 8.7, 9.2, 9.6], "r²SCAN+rVV10": [-0.18, 0.22, 9.8, 10.1, 10.4], "optB88-vdW": [0.06, 0.34, 8.5, 9.1, 9.5], "RPBE": [0.39, 0.83, 3.3, 4.8, 5.9], "bonds_at_the_saddle": "Ir–C 2.63 Å", "log10_prefactor": 12.1}, {"step": "Ir(acac)* + O* → IrO(acac)*", "rev-vdW-DF2": [0.09, 0.68, 6.9, 8.2, 9.2], "r²SCAN+rVV10": [0.17, 0.87, 4.8, 6.5, 7.7], "optB88-vdW": [-0.02, 0.58, 7.8, 9.0, 9.9], "RPBE": [-0.37, 0.0, 13.0, 13.1, 13.1], "bonds_at_the_saddle": "Ir–O 2.52 Å", "log10_prefactor": 14.2}, {"step": "IrO(acac)* → IrO* + acac*", "note": "Its top is the highest of several saddles.", "rev-vdW-DF2": [-0.57, 0.53, 7.4, 8.3, 9.0], "r²SCAN+rVV10": [-0.61, 0.53, 7.4, 8.3, 9.0], "optB88-vdW": [-0.43, 0.56, 7.0, 8.0, 8.7], "RPBE": [-0.21, 0.91, 3.4, 5.0, 6.2], "bonds_at_the_saddle": "Ir–O 2.07 Å", "log10_prefactor": 13.0}, {"step": "acac* → CH3C(O)CC(CH3)O* + H*", "rev-vdW-DF2": [-0.39, 0.5, 9.4, 10.2, 10.7], "r²SCAN+rVV10": [-0.48, 0.52, 9.2, 10.0, 10.5], "optB88-vdW": [-0.36, 0.51, 9.2, 10.0, 10.6], "RPBE": [-0.46, 0.32, 11.2, 11.7, 12.0], "bonds_at_the_saddle": "C–H 1.48 Å", "log10_prefactor": 14.5}, {"step": "CH3C(O)CC(CH3)O* → CH3C(C)O* + CH3CO*", "rev-vdW-DF2": [-0.19, 0.73, 5.0, 6.3, 7.1], "r²SCAN+rVV10": [-0.17, 0.74, 4.9, 6.2, 7.1], "optB88-vdW": [-0.17, 0.83, 4.0, 5.4, 6.4], "RPBE": [-0.48, 0.88, 3.5, 5.0, 6.0], "bonds_at_the_saddle": "C–C 1.90 Å", "log10_prefactor": 12.7}, {"step": "CH3CO* → CH2CO* + H*", "rev-vdW-DF2": [0.23, 0.95, 3.2, 4.7, 5.8], "r²SCAN+rVV10": [0.11, 0.88, 3.9, 5.4, 6.4], "optB88-vdW": [0.33, 1.08, 1.8, 3.5, 4.8], "RPBE": [0.49, 1.19, 0.6, 2.6, 4.0], "bonds_at_the_saddle": "C–H 1.48 Å", "log10_prefactor": 13.1}, {"step": "CH2CO* → CHCO* + H*", "rev-vdW-DF2": [-0.23, 0.38, 10.8, 11.3, 11.7], "r²SCAN+rVV10": [-0.17, 0.45, 10.1, 10.7, 11.2], "optB88-vdW": [-0.22, 0.42, 10.3, 10.9, 11.4], "RPBE": [-0.35, 0.26, 12.1, 12.4, 12.6], "bonds_at_the_saddle": "C–H 1.43 Å", "log10_prefactor": 14.7}, {"step": "CHCO* → CO* + CH*", "rev-vdW-DF2": [-1.31, 0.41, 9.4, 10.1, 10.6], "r²SCAN+rVV10": [-1.49, 0.37, 9.9, 10.5, 10.9], "optB88-vdW": [-1.3, 0.44, 9.2, 9.9, 10.4], "RPBE": [-1.37, 0.39, 9.6, 10.3, 10.8], "bonds_at_the_saddle": "C–C 1.66 Å", "log10_prefactor": 13.7}, {"step": "IrO* → Ir(s) + O*, as at a kink, with no saddle by assumption", "reaction_energy_eV": {"rev-vdW-DF2": -0.83, "r²SCAN+rVV10": -0.92, "optB88-vdW": -0.75, "RPBE": -0.41}}, {"step": "CO* + O* → CO2*", "times": "3", "rev-vdW-DF2": [0.8, 1.28, -0.9, 1.5, 3.2], "r²SCAN+rVV10": [0.99, 1.42, -2.3, 0.4, 2.2], "optB88-vdW": [0.75, 1.3, -1.0, 1.4, 3.0], "RPBE": [0.36, 1.35, -1.5, 1.0, 2.7], "bonds_at_the_saddle": "O–C 1.76 Å", "log10_prefactor": 12.8}, {"step": "CO2* → CO2(g)", "times": "3", "rev-vdW-DF2": [0.17, 0.17, 12.3, 12.5, 12.6], "r²SCAN+rVV10": [0.26, 0.26, 11.4, 11.7, 11.9], "optB88-vdW": [0.22, 0.22, 11.8, 12.0, 12.2], "RPBE": [-0.1, 0.0, 13.0, 13.1, 13.1], "log10_prefactor": 14.0}, {"step": "2 H* → H2*", "times": "3/2", "rev-vdW-DF2": [0.96, 1.01, 4.0, 6.0, 7.3], "r²SCAN+rVV10": [1.18, 1.19, 2.2, 4.4, 6.0], "optB88-vdW": [0.88, 0.95, 4.7, 6.5, 7.8], "RPBE": [0.77, 0.93, 4.9, 6.7, 7.9], "bonds_at_the_saddle": "H–H 0.76 Å", "log10_prefactor": 14.9}, {"step": "H2* → H2(g)", "times": "3/2", "rev-vdW-DF2": [0.05, 0.05, 11.1, 11.0, 11.0], "r²SCAN+rVV10": [0.06, 0.06, 11.0, 10.9, 10.9], "optB88-vdW": [0.06, 0.06, 11.0, 10.9, 10.9], "RPBE": [-0.02, 0.0, 11.8, 11.6, 11.5], "log10_prefactor": 11.4}]}, {"dose": "O3", "sum": "CH3C(C)O* + 12 O3(g) + CH* → 4 CO2(g) + 12 O2(g) + 2 H2O(g) + 3 O*", "steps": [{"step": "CH3C(C)O* → CH3CO* + C*", "rev-vdW-DF2": [-0.16, 0.63, 5.1, 6.3, 7.0], "r²SCAN+rVV10": [-0.36, 0.52, 6.3, 7.2, 7.8], "optB88-vdW": [-0.11, 0.71, 4.3, 5.6, 6.5], "RPBE": [0.12, 0.95, 1.7, 3.4, 4.6], "bonds_at_the_saddle": "C–C 1.96 Å", "log10_prefactor": 11.8}, {"step": "O3(g) → O3*", "times": "12", "rev-vdW-DF2": [-2.67, 0.0, 5.1, 5.0, 5.0], "r²SCAN+rVV10": [-3.07, 0.0, 5.1, 5.0, 5.0], "optB88-vdW": [-2.73, 0.0, 5.1, 5.0, 5.0], "RPBE": [-1.75, 0.0, 5.1, 5.0, 5.0]}, {"step": "O3* → O2* + O*, with no saddle by assumption", "times": "12", "note": "Many starts of O3* fell apart as they relaxed on the learned potential PET-MAD, so the simulation lets it split and rejoin with no saddle, beside any path that has one. DFT didn't test that.", "reaction_energy_eV": {"rev-vdW-DF2": -2.21, "r²SCAN+rVV10": -2.34, "optB88-vdW": -2.23, "RPBE": -2.12}}, {"step": "CH3CO* + O* → CH3C(O)O*", "rev-vdW-DF2": [-0.36, 1.0, 1.7, 3.5, 4.8], "r²SCAN+rVV10": [-0.37, 1.04, 1.3, 3.2, 4.6], "optB88-vdW": [-0.38, 1.03, 1.4, 3.3, 4.6], "RPBE": [-0.57, 1.1, 0.6, 2.7, 4.1], "bonds_at_the_saddle": "C–O 1.69 Å", "log10_prefactor": 12.4}, {"step": "CH3C(O)O* → CH2C(O)O* + H*", "rev-vdW-DF2": [0.4, 1.3, -0.1, 2.1, 3.6], "r²SCAN+rVV10": [0.25, 1.21, 0.9, 2.9, 4.3], "optB88-vdW": [0.49, 1.42, -1.4, 1.0, 2.7], "RPBE": [0.81, 1.68, -4.1, -1.3, 0.8], "bonds_at_the_saddle": "C–H 1.44 Å", "log10_prefactor": 13.5}, {"step": "CH2C(O)O* → CHC(O)O* + H*", "rev-vdW-DF2": [0.13, 0.65, 7.8, 8.9, 9.6], "r²SCAN+rVV10": [0.24, 0.77, 6.6, 7.9, 8.8], "optB88-vdW": [0.16, 0.71, 7.3, 8.4, 9.2], "RPBE": [-0.07, 0.45, 10.0, 10.6, 11.1], "bonds_at_the_saddle": "C–H 1.48 Å", "log10_prefactor": 14.6}, {"step": "CHC(O)O* → CO2* + CH*", "rev-vdW-DF2": [-0.68, 0.59, 7.8, 8.8, 9.5], "r²SCAN+rVV10": [-0.68, 0.59, 7.8, 8.8, 9.6], "optB88-vdW": [-0.7, 0.65, 7.2, 8.3, 9.1], "RPBE": [-1.05, 0.65, 7.1, 8.3, 9.1], "bonds_at_the_saddle": "C–C 1.86 Å", "log10_prefactor": 14.0}, {"step": "O2* → O2(g)", "times": "12", "rev-vdW-DF2": [1.59, 1.59, 0.3, 3.2, 5.1], "r²SCAN+rVV10": [1.55, 1.55, 0.8, 3.6, 5.5], "optB88-vdW": [1.61, 1.61, 0.2, 3.0, 5.0], "RPBE": [0.87, 0.87, 8.0, 9.5, 10.5], "log10_prefactor": 17.2}, {"step": "CH* + O* → HCO*", "times": "2", "rev-vdW-DF2": [0.29, 1.7, -4.9, -1.7, 0.5], "r²SCAN+rVV10": [0.35, 1.84, -6.3, -2.9, -0.5], "optB88-vdW": [0.21, 1.69, -4.7, -1.6, 0.6], "RPBE": [0.12, 1.67, -4.5, -1.4, 0.8], "bonds_at_the_saddle": "C–O 1.88 Å", "log10_prefactor": 13.2}, {"step": "HCO* → CO* + H*", "times": "2", "rev-vdW-DF2": [-1.07, 0.51, 8.8, 9.6, 10.2], "r²SCAN+rVV10": [-1.16, 0.61, 7.7, 8.8, 9.5], "optB88-vdW": [-1.07, 0.5, 8.9, 9.7, 10.3], "RPBE": [-1.24, 0.36, 10.4, 10.9, 11.3], "bonds_at_the_saddle": "C–H 1.18 Å", "log10_prefactor": 14.1}, {"step": "C* + O* → CO*", "rev-vdW-DF2": [-1.25, 1.87, -6.5, -3.0, -0.6], "r²SCAN+rVV10": [-1.18, 2.06, -8.5, -4.7, -2.0], "optB88-vdW": [-1.36, 1.87, -6.5, -3.0, -0.6], "RPBE": [-1.66, 1.83, -6.0, -2.6, -0.3], "bonds_at_the_saddle": "C–O 1.82 Å", "log10_prefactor": 13.4}, {"step": "CO* + O* → CO2*", "times": "3", "values": "as above"}, {"step": "CO2* → CO2(g)", "times": "4", "values": "as above"}, {"step": "H* + O* → OH*", "times": "2", "rev-vdW-DF2": [0.26, 1.18, 1.0, 3.1, 4.6], "r²SCAN+rVV10": [0.29, 1.33, -0.6, 1.8, 3.5], "optB88-vdW": [0.25, 1.21, 0.7, 2.9, 4.4], "RPBE": [0.2, 1.17, 1.1, 3.2, 4.7], "bonds_at_the_saddle": "O–H 1.43 Å", "log10_prefactor": 13.5}, {"step": "OH* + H* → H2O*", "times": "2", "rev-vdW-DF2": [-0.23, 0.56, 7.7, 8.6, 9.3], "r²SCAN+rVV10": [-0.18, 0.68, 6.4, 7.5, 8.4], "optB88-vdW": [-0.23, 0.57, 7.5, 8.5, 9.2], "RPBE": [-0.38, 0.49, 8.4, 9.3, 9.8], "bonds_at_the_saddle": "O–H 1.48 Å", "log10_prefactor": 13.6}, {"step": "H2O* → H2O(g)", "times": "2", "rev-vdW-DF2": [0.53, 0.53, 10.0, 10.8, 11.3], "r²SCAN+rVV10": [0.7, 0.7, 8.2, 9.3, 10.1], "optB88-vdW": [0.52, 0.52, 10.1, 10.9, 11.4], "RPBE": [0.08, 0.08, 13.0, 13.1, 13.1], "log10_prefactor": 15.5}]}]}, "competing_reactions": {"fastest_steps_of_each_reactant_and_ligand": {"Ir(acac)(CO)2*": [{"step": "Ir(acac)(CO)2* → Ir(acac)(CO)* + CO*", "values": "as above"}, {"step": "Ir(acac)(CO)2* → Ir(CH3C(O)CC(CH3)O)(CO)2* + H*", "rev-vdW-DF2": [-0.22, 1.02, 3.0, 4.6, 5.7], "r²SCAN+rVV10": [-0.32, 0.99, 3.4, 4.9, 6.0], "optB88-vdW": [-0.03, 1.22, 0.9, 2.8, 4.2], "RPBE": [0.31, 1.53, -2.5, 0.1, 1.9], "bonds_at_the_saddle": "C–H 1.48 Å", "log10_prefactor": 13.6}, {"step": "Ir(acac)(CO)2* → Ir(CO)2* + acac*", "note": "Its top is the highest of several saddles.", "rev-vdW-DF2": [0.35, 1.16, 0.5, 2.6, 4.1], "r²SCAN+rVV10": [0.35, 1.17, 0.5, 2.6, 4.0], "optB88-vdW": [0.43, 1.21, 0.0, 2.2, 3.7], "RPBE": [0.48, 1.47, -2.7, -0.1, 1.8], "bonds_at_the_saddle": "Ir–O 2.51 Å", "log10_prefactor": 12.8}, {"step": "Ir(acac)(CO)2* → Ir(acac)(CO)2(g)", "rev-vdW-DF2": [2.99, 2.99, -12.9, -7.4, -3.6], "r²SCAN+rVV10": [3.57, 3.57, -19.0, -12.5, -7.9], "optB88-vdW": [3.0, 3.0, -13.0, -7.5, -3.7], "RPBE": [0.96, 0.96, 8.7, 10.4, 11.5], "log10_prefactor": 18.9}], "O3*": [{"step": "O3* → O2* + O*", "note": "Its lowest proposed path had no saddle. Any further barrier is the height of a pose on that path over the lowest one.", "rev-vdW-DF2": [-2.21, 0.0, 12.6, 12.5, 12.5], "r²SCAN+rVV10": [-2.34, 0.0, 12.9, 12.9, 12.8], "optB88-vdW": [-2.23, 0.0, 12.8, 12.8, 12.7], "RPBE": [-2.12, 0.04, 12.0, 12.1, 12.1], "log10_prefactor": 12.5}, {"step": "O3* → O3(g)", "rev-vdW-DF2": [2.67, 2.67, -11.4, -6.6, -3.2], "r²SCAN+rVV10": [3.07, 3.07, -15.6, -10.0, -6.2], "optB88-vdW": [2.73, 2.73, -12.0, -7.1, -3.6], "RPBE": [1.75, 1.75, -1.5, 1.6, 3.7], "log10_prefactor": 16.9}], "acac*": [{"step": "acac* → CH3C(O)CC(CH3)O* + H*", "values": "as above"}, {"step": "acac* → CH3C(CH)O* + CH3CO*", "rev-vdW-DF2": [-0.71, 0.39, 9.1, 9.8, 10.3], "r²SCAN+rVV10": [-0.8, 0.41, 9.0, 9.7, 10.2], "optB88-vdW": [-0.7, 0.37, 9.3, 10.0, 10.4], "RPBE": [-0.94, 0.36, 9.5, 10.1, 10.6], "bonds_at_the_saddle": "C–C 2.10 Å", "log10_prefactor": 13.2}, {"step": "acac* + O* → CH3C(O)CC(CH3)O* + OH*", "rev-vdW-DF2": [-0.13, 0.83, 5.7, 7.0, 8.0], "r²SCAN+rVV10": [-0.19, 0.88, 5.2, 6.6, 7.7], "optB88-vdW": [-0.11, 0.83, 5.6, 7.0, 8.0], "RPBE": [-0.26, 0.64, 7.7, 8.8, 9.5], "bonds_at_the_saddle": "C–H 1.28 Å, H–O 1.40 Å", "log10_prefactor": 14.4}], "CO*": [{"step": "CO* → CO(g)", "rev-vdW-DF2": [2.18, 2.18, -6.5, -2.7, 0.0], "r²SCAN+rVV10": [2.43, 2.43, -9.2, -4.8, -1.8], "optB88-vdW": [2.13, 2.13, -6.0, -2.3, 0.4], "RPBE": [1.8, 1.8, -2.5, 0.7, 2.9], "log10_prefactor": 16.5}, {"step": "CO* → C* + O*", "rev-vdW-DF2": [1.25, 3.12, -20.5, -14.8, -10.8], "r²SCAN+rVV10": [1.18, 3.24, -21.8, -15.9, -11.8], "optB88-vdW": [1.36, 3.23, -21.7, -15.8, -11.7], "RPBE": [1.66, 3.49, -24.5, -18.1, -13.6], "bonds_at_the_saddle": "C–O 1.82 Å", "log10_prefactor": 12.6}]}, "the_precursor_alone": {"about": "One dose and purge of the precursor on the clean face at 400 °C, in rev-vdW-DF2's simulation.", "gases_given_off_less_taken_up_per_nm2": {"CO(g)": 46, "H2(g)": 26, "C2H2(g)": 14, "Ir(acac)(CO)2(g)": -12, "CH2CO(g)": 0.66}, "left_on_each_nm2": {"C*": 3.1, "CH*": 1.4, "C2*": 0.85, "CHC*": 0.3}, "one_of_its_routes": "Ir(acac)(CO)2(g) → Ir(s) + 3/2 C2H2(g) + 4 CO(g) + 2 H2(g)", "steps": [{"step": "Ir(acac)(CO)2(g) → Ir(acac)(CO)2*", "values": "as above"}, {"step": "Ir(acac)(CO)2* → Ir(acac)(CO)* + CO*", "values": "as above"}, {"step": "Ir(acac)(CO)* → Ir(acac)* + CO*", "values": "as above"}, {"step": "Ir(acac)* → Ir(CH3C(O)CC(CH3)O)* + H*", "rev-vdW-DF2": [-0.18, 0.9, 5.1, 6.5, 7.6], "r²SCAN+rVV10": [-0.25, 0.91, 4.9, 6.4, 7.5], "optB88-vdW": [-0.1, 0.95, 4.4, 6.0, 7.2], "RPBE": [0.08, 1.09, 3.0, 4.9, 6.1], "bonds_at_the_saddle": "C–H 1.50 Å", "log10_prefactor": 14.4}, {"step": "Ir(CH3C(O)CC(CH3)O)* → Ir* + CH3C(O)CC(CH3)O*", "rev-vdW-DF2": [0.32, 0.93, 3.7, 5.5, 6.7], "r²SCAN+rVV10": [0.33, 0.97, 3.3, 5.1, 6.4], "optB88-vdW": [0.27, 0.83, 4.8, 6.3, 7.4], "RPBE": [0.18, 0.78, 5.3, 6.7, 7.8], "bonds_at_the_saddle": "Ir–O 2.68 Å", "log10_prefactor": 13.6}, {"step": "CH3C(O)CC(CH3)O* → CH3C(C)O* + CH3CO*", "values": "as above"}, {"step": "CH3C(C)O* → CH3CO* + C*", "values": "as above"}, {"step": "CH3CO* → CH2CO* + H*", "times": "2", "values": "as above"}, {"step": "CH2CO* → CHCO* + H*", "times": "2", "values": "as above"}, {"step": "CHCO* → CO* + CH*", "times": "2", "values": "as above"}, {"step": "CO* → CO(g)", "times": "4", "values": "as above"}, {"step": "C* + H* → CH*", "rev-vdW-DF2": [-0.47, 0.63, 6.5, 7.6, 8.4], "r²SCAN+rVV10": [-0.37, 0.68, 6.0, 7.2, 8.1], "optB88-vdW": [-0.5, 0.66, 6.2, 7.3, 8.2], "RPBE": [-0.54, 0.62, 6.6, 7.7, 8.5], "bonds_at_the_saddle": "C–H 1.53 Å", "log10_prefactor": 13.2}, {"step": "2 CH* → C2H2*", "times": "3/2", "rev-vdW-DF2": [0.63, 1.26, -0.6, 1.8, 3.5], "r²SCAN+rVV10": [0.71, 1.31, -1.2, 1.3, 3.0], "optB88-vdW": [0.56, 1.23, -0.3, 2.0, 3.6], "RPBE": [0.58, 1.23, -0.3, 2.0, 3.6], "bonds_at_the_saddle": "C–C 2.33 Å", "log10_prefactor": 12.9}, {"step": "C2H2* → C2H2(g)", "times": "3/2", "rev-vdW-DF2": [3.06, 3.06, -14.7, -9.2, -5.3], "r²SCAN+rVV10": [3.38, 3.38, -18.1, -12.0, -7.7], "optB88-vdW": [2.89, 2.89, -13.0, -7.7, -4.0], "RPBE": [2.31, 2.31, -6.8, -2.6, 0.3], "log10_prefactor": 17.7}, {"step": "2 H* → H2*", "times": "2", "values": "as above"}, {"step": "H2* → H2(g)", "times": "2", "values": "as above"}, {"step": "Ir* → Ir(s)", "reaction_energy_eV": {"rev-vdW-DF2": -1.83, "r²SCAN+rVV10": -1.93, "optB88-vdW": -1.73, "RPBE": -1.72}}]}, "by_thermodynamics": {"about": "Each reactant's most favourable overall reaction by itself or with the film, whatever its rate, among the calculated solids and this network's gases, by rev-vdW-DF2's free energy at 300 °C.", "Ir(acac)(CO)2": {"reaction": "Ir(acac)(CO)2(g) → Ir(s) + 13/4 C(s) + 2 CO2(g) + 7/4 CH4(g)", "electronic energy, and free energy at 200, 300 and 400 °C with each gas at 1 bar, in eV": {"rev-vdW-DF2": [-2.57, -4.21, -4.52, -4.82], "r²SCAN+rVV10": [-2.59, -4.23, -4.54, -4.84], "optB88-vdW": [-2.44, -4.08, -4.39, -4.69], "RPBE": [-2.17, -3.81, -4.12, -4.43]}, "agreement": "The functionals agree on the sign at 300 °C, where they differ by up to 0.42 eV, or 10% of its mean size."}, "O3": {"reaction": "3/2 Ir(s) + O3(g) → 3/2 IrO2(s)", "electronic energy, and free energy at 200, 300 and 400 °C with each gas at 1 bar, in eV": {"rev-vdW-DF2": [-5.52, -4.38, -4.16, -3.93], "r²SCAN+rVV10": [-6.27, -5.12, -4.9, -4.68], "optB88-vdW": [-5.96, -4.81, -4.59, -4.37], "RPBE": [-4.19, -3.04, -2.82, -2.6]}, "agreement": "The functionals agree on the sign at 300 °C, where they differ by up to 2.08 eV, or 51% of its mean size."}}, "decomposition_in_the_gas": {"method": "Single points in Gaussian bases in our DFT code, on PBE0-D3(BJ) structures, for the single steps that a search with the learned potential OrbMol-v2 found likeliest. Saddles have transition-state theory's rates, and bonds that break without one a ceiling, from rejoining at every collision. The rates are for 10 Pa of the vapour in 100 Pa of N2, and are forward ones alone, so less is lost where the products rejoin. Surfaces, chains and routes of several steps aren't counted, and can be far faster. Against 5 measured rates of silanes' and aluminium alkyls' eliminations at high pressure, the rates were off by a mean factor of 18.1 in ωB97M-V, 19.8 in PBE0-D3(BJ) and 86.0 in r²SCAN-D4. As free-energy barriers, in ωB97M-V, 8 differences between them of over 0.2 eV (0.68 on average) were 29% off, and 100% had the right sign. So ωB97M-V missed our pass mark (tenfold, with differences under 50% off and 85% right in sign). No transition metal's rate was checked, nor the slowing at low pressure. These rates aren't in the simulation.", "Ir(acac)(CO)2": {"fastest_at_400_°C": "Ir(acac)(CO)2 → Ir(acac)(CO) + CO", "log10 of a ceiling on the calculated channels' forward rate per second at 200, 300 and 400 °C": {"ωB97M-V": [-11.7, -6.4, -2.7], "PBE0-D3(BJ)": [-14.8, -9.0, -5.0], "r²SCAN-D4": [-15.8, -9.8, -5.7], "ωB97M(2)": [-13.8, -8.1, -4.2], "CCSD(T)": [-12.9, -7.4, -3.6]}}, "O3": {"fastest_at_400_°C": "O3 → O2 + O", "log10 of a ceiling on the calculated channels' forward rate per second at 200, 300 and 400 °C": {"ωB97M-V": [0.5, 1.8, 2.7], "PBE0-D3(BJ)": [0.5, 1.8, 2.7], "r²SCAN-D4": [-1.4, 0.2, 1.4], "ωB97M(2)": [0.3, 1.6, 2.5], "CCSD(T)": [-1.6, 0.1, 1.3]}}}}, "simulated_growth": {"about": "Simulated every 25 °C. Growth is the metal's atoms a nm² in the last cycle, and counts from 0.15. It's unlimited, as in chemical vapour deposition, if it's over 30 or if a dose of the precursor by itself still deposits over a quarter as much after 200 to 1,900 s of it, on the shared steps, which lack any traps or routes that this cycle's add. That deposit may then still be changing, by tenfold or more. What one reactant deposits otherwise is named at about that share, and etching is a net loss of the metal. Such rates assume an endless supply of gas. Self-limited growth needn't be saturated, since the cycle may clear the residues that stop a reactant by itself. A window is where growth is self-limited, the metal's share of the deposit is within 9 at.% of the film's, the precursor doesn't go on depositing with its residues, and no foreign solid is named. One is named only if it's favoured at the end of every dose (in unlimited growth, of the precursor's), among the elements and the incomplete set of compounds, nearly all binary, that were calculated. The face also has to hold over one atom a nm² of each of its foreign elements, even if only in whole ligands, so a solid may be favoured within a window too. Of several, the one that gains most for each of its atoms is named, though another may be more stable. All four functionals put every checked deposition from a halide, a carbonyl or RuO4 too far uphill, by about half of its enthalpy's mean size, so a lack of growth, or etching, may be false even where they agree.", "doubt": "The precursor's carbon has no sink in the model's main runs, so any that stays shuts the face, and limits the growth by assumption. A lack of deposition by the precursor alone, or a window's upper end, is therefore no sign that it's stable. In the other limit, if its carbon can also become graphite with no barrier, which may be too easy, the precursor alone first goes on depositing at 175 °C in rev-vdW-DF2. Only bare C atoms and chains become graphite, so any other fragments can jam the face, and delay that by over 100 K. IrO2 or IrO3 leaves as fast as its vapour pressure in the model allows at 325 to 350 and 425 to 650 °C in rev-vdW-DF2; 500 to 650 °C in r²SCAN+rVV10; 325 to 650 °C in optB88-vdW. That rate is an upper bound, and the pressure can be several powers of ten off, so any etching, onset or end of growth there is unsure. Up to 400 °C the film is etched as IrO3 in only some functionals (50 to 400 °C in RPBE), so that may be their error. At 50 °C that gas's vapour pressure is about 1e-21 Pa in rev-vdW-DF2, 1e-30 Pa in r²SCAN+rVV10, 1e-22 Pa in optB88-vdW and 1e2 Pa in RPBE. Near or below the simulated amounts of O*, DFT's layers rebuild the face or react, so their saturation is unsure, and a real face may go on reacting.", "rev-vdW-DF2": {"outcomes": {"50 to 125 °C": "no growth of Ir, with solid IrO2 favoured", "150 °C": "self-limited growth, with solid IrO2 favoured", "175 to 300 °C": "self-limited growth", "325 to 425 °C": "unlimited growth, with solid C favoured", "450 to 650 °C": "etching"}, "°C": [100, 150, 200, 250, 300, 350, 400], "Ir in a cycle": [0, 0.85, 2.9, 3.3, 3.9, 4.8, 10], "Ir from the precursor alone, with no sink for its carbon": [0, 0.015, 0, 0.018, 0.36, 2.4, 8.9], "Ir from the precursor alone, if its residues can form solids, and its carbon graphite, with no barrier": [0, 0.11, 1.5, 22, 220, 1600, 8200], "C left in broken ligands by its first dose": [6.7, 5.9, 7.4, 13, 13, 8.8, 6.8], "at_125_°C_where_the_cycles_give_no_growth": {"left_on_each_nm2": {"O*": 15, "CH3C(O)O*": 3.7, "CH3C(C)O*": 1.4, "CH3C(CH)O*": 0.91}}}, "r²SCAN+rVV10": {"outcomes": {"50 to 125 °C": "no growth of Ir, with solid IrO2 favoured", "150 to 350 °C": "self-limited growth", "375 to 650 °C": "unlimited growth, with solid C favoured"}, "°C": [100, 150, 200, 250, 300, 350, 400], "Ir in a cycle": [0, 3.2, 3.2, 3.6, 3.7, 4.4, 11], "Ir from the precursor alone, with no sink for its carbon": [0, 0.0058, 0, 0, 0.11, 0.95, 7.5], "Ir from the precursor alone, if its residues can form solids, and its carbon graphite, with no barrier": [0, 0.021, 0.37, 4.4, 47, 370, 2200], "C left in broken ligands by its first dose": [7.5, 6.3, 5.0, 8.2, 10, 9.7, 8.7], "at_125_°C_where_the_cycles_give_no_growth": {"left_on_each_nm2": {"O*": 16, "CH3C(O)O*": 4.4, "CH3C(C)O*": 1.5, "CH3C(CH)O*": 0.3}}}, "optB88-vdW": {"outcomes": {"50 to 175 °C": "no growth of Ir, with solid IrO2 favoured", "200 to 325 °C": "self-limited growth", "350 to 475 °C": "unlimited growth, with solid C favoured", "500 to 650 °C": "etching"}, "°C": [100, 150, 200, 250, 300, 350, 400], "Ir in a cycle": [0, 0, 1.5, 3.0, 3.7, 4.9, 8.2], "Ir from the precursor alone, with no sink for its carbon": [0, 0.008, 0, 0.0073, 0.21, 1.9, 8.3], "Ir from the precursor alone, if its residues can form solids, and its carbon graphite, with no barrier": [0, 0.12, 2.1, 33, 340, 2400, 12000], "C left in broken ligands by its first dose": [7.3, 6.3, 11, 16, 16, 12, 5.7], "at_175_°C_where_the_cycles_give_no_growth": {"left_on_each_nm2": {"O*": 10, "CH3C(O)O*": 3.7, "CH3C(C)O*": 1.1, "IrO3*": 1.0}}}, "RPBE": {"outcomes": {"50 °C": "etching, with solid IrO2 favoured", "75 °C": "etching, with solid C favoured", "100 to 125 °C": "etching", "150 to 275 °C": "etching, with solid C favoured", "300 to 650 °C": "etching"}, "°C": [100, 150, 200, 250, 300, 350, 400], "Ir in a cycle": [-1.6, -6200000, -5800000, -5500000, -5300000, -5100000, -4900000], "Ir from the precursor alone, with no sink for its carbon": [0, 0, 0, 0, 0, 0, 0], "Ir from the precursor alone, if its residues can form solids, and its carbon graphite, with no barrier": [0, 0.0072, 0.036, 0.32, 0.53, 0.47, 0.38], "C left in broken ligands by its first dose": [0, 0.23, 0.91, 0.76, 0.98, 0.93, 0.73]}, "rev-vdW-DF2, if every adsorbate crowds every other": {"50 to 275 °C": "no growth of Ir, with solid IrO2 favoured", "300 °C": "self-limited growth", "325 to 425 °C": "unlimited growth, with solid C favoured", "450 to 650 °C": "etching"}}, "one_simulated_cycle": {"about": "Cycle 3 of rev-vdW-DF2's simulation at 250 °C, on each nm². Only the largest amounts are given.", "doses": [{"dose": "Ir(acac)(CO)2", "gases_given_off_less_taken_up": {"CO2(g)": 9.7, "H2(g)": 5.1, "Ir(acac)(CO)2(g)": -3.3, "CO(g)": 1.8, "H2O(g)": 0.69}, "left_after_its_purge": {"CH*": 5.0, "CH3C(C)O*": 2.1, "O*": 0.53, "CH2C*": 0.14, "CCO*": 0.08, "CH3C*": 0.065}}, {"dose": "O3", "gases_given_off_less_taken_up": {"O2(g)": 1400000, "O3(g)": -950000, "CO2(g)": 12, "H2O(g)": 5.9, "H2(g)": 0.028}, "left_after_its_purge": {"O*": 11, "IrO3*": 0.054}}]}, "simulated_window_up_to_400_°C": {"rev-vdW-DF2": "175 to 300 °C", "r²SCAN+rVV10": "150 to 350 °C", "optB88-vdW": "200 to 325 °C", "RPBE": "none", "agreement": "The functionals disagree on whether there is one.", "rev-vdW-DF2, if every adsorbate crowds every other": "300 °C", "rev-vdW-DF2, if the steps whose tops weren't found have no barrier": "175 to 300 °C", "what the precursor's own deposition leaves of each window if its carbon can also become graphite with no barrier": {"rev-vdW-DF2": "175 °C", "r²SCAN+rVV10": "150 to 200 °C", "optB88-vdW": "none"}, "caveat": "Within rev-vdW-DF2's window, a long dose of the precursor by itself favours solid C. It might go on decomposing on that solid, which the model can't show, so a real window may end far lower.", "solids_within_a_cycle": "At 250 °C rev-vdW-DF2 favours solid C after Ir(acac)(CO)2, by 1.01 eV an atom; and IrO2 after O3, by 1.05 eV an atom. The model keeps such atoms on top, for another dose to remove, so a real film may be less pure, or that solid.", "self-limited growth, without the window's other conditions": {"rev-vdW-DF2": "150 to 300 °C", "r²SCAN+rVV10": "150 to 350 °C", "optB88-vdW": "200 to 325 °C", "RPBE": "none"}}}